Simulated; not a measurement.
{"property": "capture of carriers at a defect's level", "host": "β-Ga₂O₃", "formula": "Ga2O3", "space_group": "C2/m", "defect": "Hf on a site of Ga next to N on a site of O", "symbol": "Hf_Ga–N_O", "level": "(+2/+1)", "lies_on": "site 2 of Ga's 2 kinds (6 O at a mean 2.00 Å in the crystal) and site 3 of O's 3 kinds (3 Ga at a mean 1.87 Å in the crystal)", "series": ["Capture at the levels of Hf_Ga–N_O in β-Ga₂O₃", "Capture at the (+2/+1) level of Hf_Ga in β-Ga₂O₃, alone and with a neighbouring defect", "Capture at the (+2/+1) level of N_O in β-Ga₂O₃, alone and with a neighbouring defect"], "method": "Every value is calculated by DFT, and not measured, in our plane-wave PAW DFT code. Each is under its method's name: the screened hybrid HSE06; DD-r²SCAN, which is r²SCAN with a share of 1/ε∞ = 0.265 of unscreened exact exchange; the middle-range hybrid HISS; or plain r²SCAN, whose gap is too narrow. The cell has 170 sites, on r²SCAN's lattice, with one mean-value k-point and smooth cutoffs centred on 510 eV (HSE06 and HISS) and 540 eV (DD-r²SCAN and r²SCAN). Each charge's start came from a search of many sites, shapes and spins in r²SCAN and HSE06, on an earlier build. HSE06 relaxed those starts. To find two states that a downhill path joins, one charge's structure is then given the other charge and relaxed. Each method relaxed both states at those spins, and followed each along the line through the minima, with closed shells kept unpolarised. Lower electronic states were searched for at both minima's structures, and not at the other points. The points take a looser SCF tolerance than the default, which moved a test's energy by under 0.2 meV. Where the carrier leaves its orbital on the defect, the difference of the two curves is extended as a straight line. Levels have Kumagai and Oba's correction (Phys. Rev. B 89, 195205), and count from that method's own band edges. The ions beyond the cell are added, as a second vibration that a point charge displaces, to the relaxation energies, Huang–Rhys factors, light, barriers and cross-sections. Cross-sections follow Alkauskas, Yan and Van de Walle (Phys. Rev. B 90, 075202), on each method's anharmonic curves. All take HSE06's electron–phonon coupling with the bands within 26 meV of the edge, uncorrected for the cell's charge, and a point charge's Sommerfeld factor at HSE06's harmonic mean mass. That analysis is by our own code. There is no spin–orbit coupling, dispersion term, vibrational entropy or narrowing of the gap by vibrations.", "lab_check": {"result": "This kind missed most of the marks that were set before it was compared with measurements. Only its levels passed. The figures are HSE06's, mostly for Si, Ge and GaN, and no gate oxide or silicon nitride was checked.", "levels": "Passed in HSE06 and DD-r²SCAN, and missed in the other two. 55 of 57 were found, and missed by 0.13 eV on average (10% of the gap), and by up to 0.67. DD-r²SCAN's missed by 0.13, HISS's by 0.18 and r²SCAN's by 0.28. Differences within a host missed by 0.14 eV, which is 90% of their mean size, though those over 0.2 eV had the right sign in 93% of pairs. The only three in oxides (Ga₂O₃ and ZnO) were all about 0.4 eV too shallow (34 to 71% of their depth). HSE06's gaps of GaN and AlN are 8% too narrow, and the other hybrids' 5 to 16% too wide. Oxides' gaps may be further off.", "relaxation_energies": "Missed. 20 were too large by 0.17 eV on average (53% of the measured mean), as an offset and not a factor, and the other hybrids' were larger still. In GaN about 0.07 eV of that comes from how the measured ones are defined. Changes within a host were good to 28%, and those over 0.1 eV had the right sign in 96% of pairs. Ten phonon energies were 37% too low, largely as they leave out the ions beyond the cell.", "light": "Missed. All 16 energies were too low, by 0.45 eV on average (17%; DD-r²SCAN's missed by 12% and HISS's by 11%) and by up to 1.3 in ZnO, though changes over 0.2 eV within a host all had the right sign. Ten widths in GaN were within 11% on average, but their order was unreliable.", "cross_sections": "Missed badly. 30 of 44 got a value. The 16 that release under three times their relaxation energy were off by a median factor of 10, and by up to 10⁵. The other 14 were off by a median factor of about 6,000, and by up to 10¹⁰ or more, nearly all too low, as were all 7 at attractive centres.", "barriers": "Missed. The cross-sections' own had a value for only 11, which missed by 0.02 eV on average, or as much as their size. Of the 16 classical barriers on the curves, 8 were under 0.1 eV, and the rest were 0.12 to 2.3 eV. So a high barrier or a small cross-section here doesn't show that the real capture is slow."}, "known_error": "A random sample, of 69 levels of 25 defects, was repeated in HSE06 in a cell about twice as large, at one k-point. In gaps over 2 eV the levels moved by 0.3% of the gap on average, the relaxation energies by 1.5% of their mean and the barriers by 5% of theirs. In narrower gaps those were 1.3%, 7% and 27%, the last mostly in a few cases. Cross-sections typically moved under twofold, but at worst by over 10⁵ (in Ge). By the later, fuller set of those repeats, about one in nine distances between the minima, and one in seven Huang–Rhys factors, moved by 10% or more. Searching 26 crossings in all coordinates changed their barriers by about 20% of their mean, and lowered 5 by over 0.1 eV. In a small cell, VASP's HSE06 repeated 172 sums of the two relaxation energies to 0.3% of their mean in the wider gaps, and to 0.5% in the narrower. In one more it ended in another electronic state, and was 55% higher. A barrier that rests on an extended curve is rough. Searching 61 defects again, with three times the random moves, found a lower state at 7 of their 183 stable charges (4%).", "definitions": "Q is the mass-weighted distance along the straight line from the higher charge's minimum (x = 0) to the lower's (x = 1). A charge's relaxation energy is its energy at the other's structure above its own minimum. Its phonon energy is from the cell's curvature along Q about that minimum, and its Huang–Rhys factor counts the phonons in its relaxation. A barrier on the curves is the least classical energy at which the two states meet, with the carrier at its band's edge. Tunnelling or a crossing off the line can make a real activation energy far lower, and a repulsive centre's field adds to it. Marcus's is (released − λ)²/4λ, for the mean relaxation energy λ, where the two are within twofold. A capture is inverted if it releases more than the final charge's relaxation energy. Light's energies are vertical ones, between the level and that band's edge. They're given where they lie in the gap and both charges keep the carrier on the defect, and don't show that it glows. A width is at half height, for a Gaussian. It takes one vibration along the line for all those in the cell, and so is narrower than they would give wherever soft and stiff ones both take part. A cross-section is for direct capture by many phonons alone, into one final structure, and is the coefficient over √(3kT/m), with the density-of-states mass. It leaves out capture through excited or hydrogen-like states, other vibrations, Auger capture and light, so a real one can be far larger. The carrier is taken to be in its band, though many oxides trap holes by themselves. A host's atom between the sites, with an empty site beside it, has sometimes just swung aside by about 1 Å, with its bonds whole. A small v is a vacancy.", "notes_with_values_in_HSE06_unless_they_name_another_method": ["In this host HSE06 traps a hole with no defect, about 0.24 eV from its band's edge. So a defect binds one only by as much as its level is deeper than that.", "Some of these results are doubtful; see the notes after them."], "band_gap_eV": {"HSE06": 4.21, "DD-r²SCAN": 5.54, "HISS": 5.39, "r²SCAN": 3.02}, "level_above_valence_band_eV": {"HSE06": 1.35, "DD-r²SCAN": 1.73, "HISS": 1.81, "r²SCAN": 0.29}, "distance_between_the_minima_u½Å": {"HSE06": 4.32, "DD-r²SCAN": 4.37, "HISS": 4.48, "r²SCAN": 4.11}, "longest_move_of_an_atom_Å": {"HSE06": 0.6, "DD-r²SCAN": 0.6, "HISS": 0.61, "r²SCAN": 0.57}, "part_of_each_relaxation_energy_from_ions_beyond_the_cell_eV": 0.3, "states": [{"charge": 2, "net_spin_μB": 0, "structure_in_HSE06": "One Hf lies on a 6-fold site of Ga, with 5 O at 2.00 to 2.18 Å and 1 N at 2.19 Å. One N lies 0.63 Å from a 3-fold site of O, with 1 O at 1.50 Å, 2 Ga at 1.97 to 1.98 Å and 1 Hf at 2.19 Å. Those two atoms are 2.19 Å apart.", "relaxation_is_a_rough_one_from_an_extended_curve_in": "r²SCAN", "relaxation_energy_eV": {"HSE06": 2.38, "DD-r²SCAN": 2.5, "HISS": 2.8, "r²SCAN": 1.58}, "phonon_energy_meV": {"HSE06": 81, "DD-r²SCAN": 80, "HISS": 86, "r²SCAN": 72}, "Huang_Rhys_factor": {"HSE06": 29.0, "DD-r²SCAN": 31.0, "HISS": 33.0, "r²SCAN": 21.0}}, {"charge": 1, "net_spin_μB": 1, "structure_in_HSE06": "One Hf lies on a 6-fold site of Ga, with 5 O at 2.01 to 2.17 Å and 1 N at 2.12 Å. One N lies on a 3-fold site of O, with 2 Ga at 1.88 Å and 1 Hf at 2.12 Å. Those two atoms are 2.12 Å apart.", "relaxation_is_a_rough_one_from_an_extended_curve_in": "HSE06, DD-r²SCAN, HISS and r²SCAN", "relaxation_energy_eV": {"HSE06": 3.88, "DD-r²SCAN": 4.24, "HISS": 4.54, "r²SCAN": 3.53}, "phonon_energy_meV": {"HSE06": 32, "DD-r²SCAN": 33, "HISS": 34, "r²SCAN": 32}, "Huang_Rhys_factor": {"HSE06": 120.0, "DD-r²SCAN": 120.0, "HISS": 130.0, "r²SCAN": 110.0}}], "electron_capture": {"reaction": "Hf_Ga–N_O(+2) + e⁻ → Hf_Ga–N_O(+1)", "centre": "attractive", "energy_released_eV": {"HSE06": 2.86, "DD-r²SCAN": 3.81, "HISS": 3.58, "r²SCAN": 2.73}, "barrier_rests_on_an_extended_curve_in": "HSE06, DD-r²SCAN, HISS and r²SCAN", "barrier_on_the_curves_eV": {"DD-r²SCAN": 0.02, "HISS": 0.08, "r²SCAN": 0.06}, "Marcus's_barrier_eV": {"HSE06": 0.01, "DD-r²SCAN": 0.01, "HISS": 0.0}, "no_cross_section": "No usable electron–phonon coupling was obtained."}, "hole_capture": {"reaction": "Hf_Ga–N_O(+1) + h⁺ → Hf_Ga–N_O(+2)", "centre": "repulsive", "energy_released_eV": {"HSE06": 1.35, "DD-r²SCAN": 1.73, "HISS": 1.81, "r²SCAN": 0.29}, "Marcus's_barrier_eV": {"HSE06": 0.25, "DD-r²SCAN": 0.2, "HISS": 0.24}, "no_cross_section": "No usable electron–phonon coupling was obtained."}, "agreement_between_methods": {"the_level_lies": {"in the gap's lower half": "HSE06, DD-r²SCAN, HISS and r²SCAN"}, "the_lower_barrier_on_the_curves_is": {"the electron's": "HSE06, DD-r²SCAN, HISS and r²SCAN"}, "the_electron's_capture_is": {"not inverted": "HSE06, DD-r²SCAN, HISS and r²SCAN"}, "the_hole's_capture_is": {"not inverted": "HSE06, DD-r²SCAN, HISS and r²SCAN"}, "range_of_λ_among_the_hybrids_as_percent_of_its_mean": 16}, "atoms_in_HSE06": {"orbital_that_takes_the_carrier": "By Löwdin's projections at x = 0.4 and one k-point, which can make like atoms differ, it has 54% on N1 (mostly p) and 27% on O1 (mostly p), and 1% on the half of the atoms that is furthest from the defect.", "bonds_and_near_distances_that_change_most_Å_from_+2_to_+1": ["O1–N1 1.501 → 2.643", "Ga5–O1 2.256 → 1.970", "Ga4–O1 2.038 → 1.847", "Ga3–O1 2.026 → 1.847", "Ga2–N1 1.978 → 1.878", "Ga1–N1 1.973 → 1.878"], "columns": "atom | place at x = 0, in Å from the defect's middle | move to x = 1, in Å | moments at x = 0 and 1, in μB | Bader charges likewise", "nearest_atoms": ["Hf1 | 1.08 0.00 -0.19 | -0.03 0.00 0.01 | 0.00 0.04 | 2.73 2.74", "N1 | -1.08 0.00 0.19 | 0.03 0.00 -0.60 | 0.00 0.74 | -0.96 -1.24", "O1 | -1.37 0.00 1.66 | -0.13 0.00 0.54 | 0.00 0.06 | -0.93 -1.32", "Ga1 | -1.99 1.55 -0.63 | -0.04 0.03 -0.10 | 0.00 0.03 | 1.92 1.93", "Ga2 | -1.98 -1.55 -0.64 | -0.04 -0.02 -0.09 | 0.00 0.03 | 1.92 1.93", "O2 | 1.27 1.62 -1.33 | 0.05 0.00 0.00 | 0.00 0.01 | -1.35 -1.35", "O3 | 1.28 -1.62 -1.33 | 0.05 0.00 0.00 | 0.00 0.01 | -1.35 -1.35", "O4 | 2.97 -0.01 0.57 | 0.01 0.01 0.03 | 0.00 0.00 | -1.36 -1.37", "O5 | 0.88 -1.56 1.32 | -0.06 0.02 0.01 | 0.00 0.00 | -1.36 -1.37", "O6 | 0.88 1.56 1.32 | -0.06 -0.01 0.00 | 0.00 0.00 | -1.36 -1.37", "Ga3 | -0.48 -1.58 2.55 | -0.07 0.06 0.06 | 0.00 0.00 | 1.97 1.98", "Ga4 | -0.48 1.60 2.56 | -0.07 -0.06 0.04 | 0.00 0.00 | 1.96 1.98", "Ga5 | -3.60 0.01 1.94 | 0.15 0.00 0.05 | 0.00 0.00 | 2.03 2.05"]}, "curves_in_HSE06": {"columns": "x | Q in u½Å | the cell's energy in eV above its own minimum, of Hf_Ga–N_O(+2) | of Hf_Ga–N_O(+1). Brackets mark a point that the curve leaves out, as one charge's electrons are changing their state there or before it, and a dash one that wasn't obtained.", "points": ["-0.32 | -1.37 | 2.677 | (5.635)", "-0.25 | -1.10 | 1.453 | (4.410)", "-0.18 | -0.78 | 0.616 | (3.570)", "-0.15 | -0.63 | 0.369 | (3.321)", "0.00 | 0.00 | 0.000 | (2.915)", "0.20 | 0.86 | 0.323 | 2.059", "0.40 | 1.73 | 0.886 | 0.989", "0.60 | 2.59 | 1.401 | 0.390", "0.80 | 3.45 | 1.790 | 0.091", "1.00 | 4.32 | 2.081 | 0.000", "1.24 | 5.37 | 2.407 | 0.128", "1.53 | 6.61 | (2.886) | 0.593", "1.82 | 7.86 | (3.578) | 1.402", "2.12 | 9.15 | (4.569) | 2.614"]}, "host_crystal": {"primitive_cell_Å": ["0.0000 3.0398 0.0000", "-1.3888 0.0000 5.6410", "6.1283 -1.5199 0.0022"], "supercell_matrix": [[-2, -2, -1], [-4, 1, 0], [1, -1, -2]], "nearest_image_Å": 12.6, "means_over_directions_in_r²SCAN": {"optical_permittivity": 3.78, "static_permittivity": 11.0, "mean_longitudinal_optical_phonon_meV": 80}, "masses_of_one_band_and_valley_in_HSE06": {"electron": {"density_of_states": 0.27, "harmonic_mean": 0.27}, "hole": {"density_of_states": 3.7, "harmonic_mean": 3.6}}}, "notes_on_the_results": {"notes_with_values_in_HSE06_unless_they_name_another_method": ["At the other charge's structure Hf_Ga–N_O(+2) has a lower electronic state than the one whose values are given: by 0.34 eV in HSE06 (net spin 2 μB), 0.40 eV in DD-r²SCAN (net spin 2 μB) and 0.27 eV in HISS (net spin 2 μB).", "In the search for starts this pair at +2 and +1 lay above its separated parts at every Fermi level, so there it isn't bound, and would last only while they can't move.", "In HISS an atom moves by over 0.6 Å, so one straight vibration describes the change only roughly."]}, "run_times": ["HSE06 relaxation and search for lower electronic states in our DFT code, 3 runs (170 atoms): 22 to 31 s each on one H100.", "HSE06 in our DFT code: both charges' relaxations, the points of both curves, and the searches for lower electronic states (170 atoms): 255 s on one H100.", "HSE06 relaxation of the perfect supercell, and band edges in the primitive cell, in our DFT code (170 atoms): 19 s on one H200.", "DD-r²SCAN in our DFT code: both charges' relaxations, the points of both curves, and the searches for lower electronic states (170 atoms): 369 s on one H100.", "DD-r²SCAN relaxation of the perfect supercell, and band edges in the primitive cell, in our DFT code (170 atoms): 17 s on one H200.", "HISS in our DFT code: both charges' relaxations, the points of both curves, and the searches for lower electronic states (170 atoms): 343 s on one H100.", "HISS relaxation of the perfect supercell, and band edges in the primitive cell, in our DFT code (170 atoms): 51 s on one H200.", "r²SCAN in our DFT code: both charges' relaxations, the points of both curves, and the searches for lower electronic states (170 atoms): 1,167 s on 32 vCPUs (Intel Xeon 6975P-C).", "r²SCAN relaxation of the perfect supercell, and band edges in the primitive cell, in our DFT code (170 atoms): 20 s on 32 vCPUs (AMD EPYC)."]}